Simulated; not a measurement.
{"formula": "SrNb4O6", "space_group": "P4/mmm", "property": "pair of antisites", "of": {"defect": "Nb and Sr on each other's sites", "ends_as": "another defect, in which an exchanged atom lies far from the site that it was given", "charge": 0}, "method": {"name": "r²SCAN supercell, relaxed in a fixed cell", "program": "dft", "known_error": "It wasn't checked against measurement; in seven tests a larger cell changed it by up to 0.34 eV, and may change it by more where the two atoms aren't neighbours or leave their sites."}, "notes": ["Two nearby atoms of unlike elements, from among Nb and Sr, were exchanged in a supercell of 110 atoms that repeats every 9.3 Å, and all atoms were relaxed in the fixed cell.", "An element's sites are numbered in the order in which the structure lists them."], "caution": "Some of these results are doubtful; see the notes after them.", "structure": {"cell": {"a": 4.172, "c": 16.238}, "sites": [["Sr", "2g", 0, 0, 0.125], ["Nb", "1c", 0.5, 0.5, 0], ["Nb", "1d", 0.5, 0.5, 0.5], ["Nb", "2h", 0.5, 0.5, 0.2485], ["Nb", "4i", 0, 0.5, 0.3685], ["O", "2e", 0, 0.5, 0.5], ["O", "2f", 0, 0.5, 0], ["O", "2g", 0, 0, 0.3738], ["O", "2h", 0.5, 0.5, 0.119], ["O", "4i", 0, 0.5, 0.2378]], "relaxed_in": "r²SCAN", "starting_structure": "a calculated one from the Materials Project"}, "values": {"energy_to_exchange_two_nearby_atoms_eV": 4.74}, "ground_state": {"method": "r²SCAN", "program": "dft", "energy_above_hull_meV_per_atom": 12, "magnetic_order": "none"}, "notes_on_the_results": {"notes": ["The cheapest pair is Nb1–Sr (3.58 Å), whose exchange takes 4.74 eV.", "The exchanged Nb ends 1.5 Å from the site that it was given, so the energy is that of what the swap turns into, and not of a plain pair of antisites. The distances that shorten by 0.4 Å or more, to under 3.6 Å, are 1 Nb–O from 2.95 to 1.75 Å, 2 Nb–Nb from 3.57 to 2.87 Å, 2 Nb–Nb from 3.57 to 3.12 Å, 1 Nb–Nb from 4.47 to 3.10 Å, 2 O–Sr from 2.93 to 2.51 Å, 4 Nb–O from 2.78 to 2.22 Å and 15 more, which may include new bonds. Besides, 1 Nb and 2 O move by 0.7 to 2.6 Å.", "It has a moment of 0.74 μB.", "A learned potential (PET-OMat) gave DFT its first guesses. It also pushed the atoms around this pair to look for other minima, and the lowest that it reached in that way led DFT to a higher form. Also relaxed: Nb1–Sr (3.58 Å) from a pushed guess, 0.49 eV higher; Nb3–Sr (3.57 Å), 0.98 eV higher. Further pairs were relaxed only with that potential, which puts Nb2–Sr (6.77 Å) and Nb4–Sr (4.47 Å) higher, though it can misrank them.", "The remaining notes are on the crystal's structure and ground state.", "Another structure of this formula, in space group P4/mmm too but with its atoms arranged differently, lies 7 meV per atom below the crystal."]}, "run_times": {"this_property": ["The learned potential PET-OMat, relaxations of a supercell with an antisite pair (110 atoms, 4 defect positions): 1.9 min on 16 vCPUs (AMD EPYC).", "r²SCAN relaxation in a fixed cell, 5 runs (110 atoms, 12 k-points): from 1.7 min (7 steps) to 5.1 min (spin-polarised, 8 steps) on 16 vCPUs (AMD EPYC), summing to 15 min.", "r²SCAN single point, 7 runs: from 89 s (22 atoms, 600 k-points) to 3.2 min (110 atoms, 12 k-points, spin-polarised) on 16 vCPUs (AMD EPYC), summing to 17 min.", "r²SCAN single point (22 atoms, 60 k-points): 15 s on 4 vCPUs (AMD EPYC).", "r²SCAN single point (110 atoms, 120 k-points, spin-polarised): 21 min on 32 vCPUs (Intel Xeon).", "Together these used 20 vCPU-hours.", "Its runs, timed or not, include those on the perfect crystal."]}}